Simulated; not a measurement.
{"material": "amorphous Ni₅₁Zr₄₉", "family": "amorphous metals", "design": {"base": "Ni", "second": "Zr", "second_percent": 49, "third": null, "third_percent": 0, "fourth": null, "fourth_percent": 0}, "nominal_atomic_percent": {"Ni": 51.0, "Zr": 49.0}, "method": "One cell of this glass, which learned potentials quenched from the melt and DFT then relaxed. One cell's values scatter about the glass's. So fast a quench leaves more disorder than a real glass has, and the composition may really crystallise or unmix. VASP then calculated the cells in r²SCAN at one k-point, without spin. A cell counts as relaxed if no force is over 0.15 eV/Å. For the moduli, our DFT code relaxed the atoms of this cell further, to a tolerance of 0.01 eV/Å, in r²SCAN at one k-point, at VASP's volume and with spin treated as in VASP. No atom moved by more than 0.03 Å. Our DFT code then relaxed the atoms again under each of six strains, at ±1%. A cell gives no moduli if an atom then moves by over 0.15 Å. One k-point is coarse for a metal, so a finer mesh could move the moduli either way. The moduli are Voigt's averages, an upper bound. Neighbours are counted within the mean of their solid-angle shells, and their means are over the atoms. The mean bond length averages each kind of bond's median. The formation energy is from the elements' crystals and molecules, whose runs had their own cutoff and k-meshes, with no correction.", "check_against_measurements": {"summary": "Against measurements on amorphous metals, this method's mean error, and its root-mean-square error in a change, were: density 3% high and 9% (31 cases); Young's modulus 9% low and 17% (58 cases, and 2 with no value). Over amorphous materials of all sorts, they were 1% high and 2% for 50 bond lengths, and 1% high and 13% for 53 coordination numbers. No formation energy or thermal conductivity was compared. Magnetisations were compared almost only for alloys rich in Fe, Co and Ni. The spins start parallel, so a dilute alloy can keep a moment here and really be no ferromagnet, as Co₄₅Y₅₅ did, with 0.12 T. Moduli for which DFT relaxed the atoms under strain, as here, weren't compared with measurements. In those that were, a learned potential proposed how the atoms shift, which relaxes them less fully, and so gives stiffer values. So this record's method is probably further below measured moduli, on average, than that comparison shows.", "properties": {"density": {"bar": "missed, with an error in a change of 9%, against a bar of 5.5% and 80% for predicting no change", "least_change_taken_as_resolved": "10%"}, "Young's modulus": {"bar": "unchecked", "least_change_taken_as_resolved": "22%"}}}, "atoms_in_the_cell": {"Ni": 51, "Zr": 49}, "density_g_per_cm3": 7.565, "youngs_modulus_gpa": 83.287, "mean_coordination": 12.08, "mean_bond_length_angstrom": 2.855, "formation_energy_ev_per_atom": -0.317, "bulk_modulus_gpa": 137.547, "shear_modulus_gpa": 29.765, "failures": [], "structure_from_the_learned_potential": {"cubic_cell_side_angstrom": 11.808, "positions_angstrom": {"Ni": [[8.884, 9.666, 1.1], [4.554, 10.75, 10.099], [3.406, 3.786, 4.767], [7.521, 3.679, 10.281], [5.567, 1.555, 6.98], [2.535, 5.939, 4.413], [9.35, 5.134, 2.659], [9.887, 6.492, 6.571], [5.167, 10.991, 2.408], [0.362, 2.887, 0.897], [7.424, 1.76, 0.237], [6.821, 0.938, 4.699], [1.216, 0.417, 0.996], [1.613, 4.507, 2.566], [4.562, 8.691, 2.65], [10.565, 11.182, 5.741], [5.552, 6.673, 1.553], [8.811, 7.531, 8.595], [3.768, 1.482, 9.451], [10.31, 2.747, 7.83], [5.755, 1.801, 2.251], [2.278, 0.167, 5.684], [4.74, 8.167, 6.766], [2.936, 4.0, 9.445], [5.286, 2.946, 11.108], [8.074, 10.657, 4.927], [6.992, 5.15, 3.509], [11.265, 0.888, 11.195], [1.116, 7.863, 0.311], [11.533, 8.785, 5.32], [8.277, 8.933, 10.532], [7.099, 8.932, 3.044], [9.096, 5.377, 11.568], [7.686, 3.259, 7.725], [3.416, 0.76, 2.036], [0.937, 8.952, 9.846], [2.735, 8.418, 8.046], [3.193, 10.616, 3.822], [4.707, 6.746, 9.003], [1.623, 0.784, 8.028], [11.385, 4.857, 10.503], [8.908, 1.775, 9.539], [7.052, 8.555, 5.94], [0.866, 8.7, 2.856], [1.931, 4.793, 0.097], [6.591, 11.039, 6.947], [10.703, 7.79, 1.875], [9.495, 0.851, 4.167], [10.407, 9.544, 9.295], [1.044, 4.02, 5.019], [8.348, 10.962, 8.763]], "Zr": [[7.002, 6.534, 10.341], [0.706, 2.672, 9.71], [9.744, 2.996, 11.755], [9.389, 4.923, 8.867], [4.307, 5.482, 11.416], [2.762, 10.103, 1.337], [11.47, 9.979, 0.386], [8.467, 1.036, 6.64], [0.878, 10.329, 7.203], [2.483, 8.479, 5.153], [3.364, 5.889, 6.924], [11.745, 1.635, 6.016], [8.587, 7.055, 4.457], [8.718, 11.476, 11.188], [5.451, 10.014, 4.844], [10.547, 0.687, 1.886], [5.404, 3.953, 8.705], [10.447, 7.457, 10.694], [2.866, 2.461, 0.094], [9.881, 9.665, 3.452], [7.553, 11.543, 2.402], [1.666, 6.238, 9.795], [6.91, 4.349, 0.907], [9.278, 4.181, 5.7], [9.313, 9.392, 6.888], [0.699, 11.036, 3.859], [5.145, 0.441, 0.155], [5.972, 3.676, 5.509], [10.971, 3.341, 3.297], [0.387, 4.561, 7.313], [11.735, 6.403, 4.309], [10.768, 0.139, 8.788], [11.514, 5.572, 1.145], [0.081, 7.583, 7.663], [3.502, 8.517, 10.552], [6.449, 1.002, 9.259], [4.382, 4.03, 2.568], [2.741, 6.912, 2.082], [6.131, 9.21, 0.419], [8.244, 7.182, 1.414], [6.896, 6.308, 7.119], [3.958, 11.155, 7.589], [1.764, 2.073, 3.259], [5.248, 6.836, 4.284], [3.026, 2.613, 6.987], [8.005, 2.735, 3.119], [6.315, 9.187, 8.733], [4.386, 1.128, 4.456], [1.972, 11.421, 10.285]]}}, "structure_relaxed_by_dft": {"cubic_cell_side_angstrom": 11.788, "positions_angstrom": {"Ni": [[8.924, 9.635, 1.101], [4.484, 10.734, 10.188], [3.474, 3.878, 4.798], [7.504, 3.617, 10.195], [5.58, 1.546, 6.966], [2.45, 5.93, 4.457], [9.466, 5.198, 2.723], [9.682, 6.691, 6.484], [5.208, 10.906, 2.469], [0.365, 2.799, 1.019], [7.483, 1.75, 0.287], [6.931, 1.032, 4.653], [1.271, 0.351, 1.22], [1.633, 4.476, 2.536], [4.563, 8.631, 2.663], [10.638, 11.271, 5.636], [5.611, 6.682, 1.618], [8.594, 7.751, 8.491], [3.705, 1.524, 9.504], [10.207, 2.842, 8.013], [5.783, 1.788, 2.366], [2.274, 0.195, 5.691], [4.742, 8.072, 6.737], [3.045, 4.091, 9.461], [5.243, 2.961, 11.157], [8.069, 10.603, 4.896], [7.031, 5.133, 3.488], [11.601, 0.925, 11.256], [1.084, 7.722, 0.305], [11.548, 8.82, 5.285], [8.192, 8.943, 10.542], [7.05, 8.917, 2.895], [9.087, 5.293, 11.385], [7.641, 3.279, 7.593], [3.457, 0.715, 2.152], [0.899, 8.915, 9.857], [2.726, 8.426, 8.006], [3.244, 10.517, 3.872], [4.594, 6.68, 9.031], [1.681, 0.781, 8.03], [11.224, 4.858, 10.022], [8.613, 1.649, 9.385], [7.181, 8.534, 6.187], [0.847, 8.742, 2.852], [1.958, 4.771, 0.109], [6.561, 11.058, 6.9], [10.73, 7.67, 1.873], [9.517, 0.899, 4.077], [10.382, 9.593, 9.31], [1.034, 4.045, 5.043], [8.286, 10.869, 8.712]], "Zr": [[6.91, 6.538, 10.317], [0.899, 2.716, 9.679], [9.83, 2.874, 11.351], [9.154, 5.116, 8.657], [4.303, 5.535, 11.496], [2.816, 10.077, 1.332], [11.499, 9.88, 0.421], [8.52, 1.041, 6.643], [0.853, 10.32, 7.261], [2.432, 8.467, 5.175], [3.23, 5.912, 6.979], [11.778, 1.693, 6.178], [8.422, 7.154, 4.365], [8.677, 11.412, 11.143], [5.517, 9.81, 4.893], [10.499, 0.661, 1.779], [5.46, 3.921, 8.729], [10.311, 7.453, 10.604], [2.839, 2.431, 0.233], [9.919, 9.668, 3.417], [7.559, 11.512, 2.378], [1.583, 6.24, 9.825], [6.957, 4.328, 0.814], [9.284, 4.245, 5.617], [9.438, 9.539, 6.836], [0.76, 11.117, 3.788], [5.159, 0.472, 0.246], [6.035, 3.603, 5.386], [11.035, 3.262, 3.329], [0.311, 4.544, 7.349], [11.622, 6.427, 4.249], [10.752, 0.261, 8.927], [11.437, 5.414, 0.972], [0.024, 7.552, 7.619], [3.427, 8.487, 10.532], [6.291, 0.847, 9.26], [4.435, 3.977, 2.53], [2.654, 6.89, 2.155], [6.074, 9.183, 0.368], [8.274, 7.134, 1.321], [6.743, 6.25, 7.073], [3.92, 11.081, 7.572], [1.929, 2.159, 3.484], [5.09, 6.654, 4.318], [3.094, 2.61, 6.979], [8.116, 2.754, 2.948], [6.195, 9.166, 8.722], [4.48, 0.985, 4.573], [1.957, 11.445, 10.324]]}}, "run_times": ["tight r²SCAN relaxation in our DFT code, 6 runs (100 atoms): 53 to 341 s each on 16 vCPUs (AMD EPYC, Intel Xeon).", "r²SCAN relaxations in our DFT code at a strain of each sign, 19 runs (100 atoms): 65 to 421 s each on 16 vCPUs (AMD EPYC, Intel Xeon)."]}